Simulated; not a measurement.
{"property": "binding energies and charge levels of a defect pair", "host": "silicon", "formula": "Si", "space_group": "Fd-3m", "defect": "Sb on a site of Si next to Se on a site of Si", "symbol": "Sb_Si–Se_Si", "method": "The defects' values and the gaps are calculated by DFT, and not measured. The main ones are the hybrid HSE06's, with r²SCAN's beside them where those were obtained. The program is the DFT code, a plane-wave PAW code, at 420 eV, with one mean-value k-point in each supercell. In every functional the cell is held at r²SCAN's lattice, and the host's sites and the distances between them are r²SCAN's. At each charge r²SCAN relaxed many starts in the small cell (sites, bonds made or broken, spins and random moves), and the best of those in the main cell. HSE06 then relaxed the best few at the charges that might be stable, with further starts where a carrier might settle on one atom. In the main cell the lowest states' energies add r²SCAN's change from that k-point to a 2×2×2 mesh. Charged cells have Kumagai and Oba's correction (Phys. Rev. B 89, 195205), by our own code, with the static permittivity. Band edges are the perfect crystal's in the same functional, a hybrid's from a coarse mesh plus r²SCAN's change to a fine one, and they aren't shifted to the measured gap. As a check of the size, r²SCAN's lowest structures were relaxed again in the large cell. There is no spin–orbit coupling, dispersion term or vibrational energy. Each run's spin is collinear and fixed. Open shells with no net spin were tried only on dangling bonds in a covalent crystal, or where some moments had turned over by themselves. Holes on separate anions were mostly tried only with parallel spins, so their net spin is undecided.", "known_error": "Against 60 measured levels of pairs, most of them in Si and none a deep one in an oxide, this method's HSE06 missed by 0.09 eV on average and by at most 0.42, so close levels or spins may be in the wrong order, and 14 of the 60 came out metastable or at or beyond a band's edge. Against 18 measured binding energies HSE06 missed by 0.21 eV on average and by at most 0.74, nearly always binding too strongly. Other functionals' values weren't checked against measurements. Levels in wide-gap oxides and nitrides are probably less sure, since they move with the share of exact exchange. The large cell moved about 95% of r²SCAN's levels and bindings by 0.09 eV or less, though it tends to move a layered host's further. Searching 61 defects again, with three times the random moves, found a lower state in HSE06 for 5 of them, by 0.2 to 0.5 eV, and at 7 of 183 stable charges.", "definitions": "The two parts are nearest neighbours of their kinds of site, and an interstitial lies beside its partner or on an atom beside it. A binding energy is the separate parts' energy less the pair's, so it's positive where they attract. At a fixed charge the parts share it in the cheapest way that their counted states allow, which may leave a hole (h⁺) or an electron (e⁻) to the crystal. At a given Fermi level each has its own stable charge, and electrons come and go at that level. A neutral defect is the lowest of its neutral state and its charged ones with their carriers given to the crystal, at the band's edge or self-trapped. Each charge has the lowest sites, shape and spin that were found for it, so a level may join states on unlike sites. Levels are thermodynamic. Stable charges, structures and unlabelled values are HSE06's. A level at or just beyond an edge is of a localised state, and may lie inside the real gap, above all where HSE06's is too narrow. Another functional's values are for the same charges, from its own valence band, and may lie outside its own gap. They're left out where no such state was obtained in it, or its lowest isn't counted. A state isn't counted if a carrier has over 30% of its weight spread on the far half of the atoms, so shallow, hydrogen-like levels are missing, and such a donor or acceptor shows as charged across the gap. Nor is one in which the host breaks down at an extreme charge, by joining its anions with more holes than the parts bring or by further atoms leaving their sites, though most that have a milder charge's shape do count, as do most pairs with v_O at +2. Such states weren't searched in full. A state's energy is its cell's less the perfect cell's, with its electrons exchanged at the valence band's top and no reservoir for its atoms. Its nearest atoms are in Å from its middle. An atom's moment is the spin in its share of the cell, which can be a neighbour's dangling bond's. A small v is a vacancy.", "notes_with_values_in_HSE06_unless_they_name_another_method": [], "band_gap_eV": {"HSE06": 1.14, "r2SCAN": 0.77}, "binding_energies": {"at_fixed_charge": [{"reaction": "Sb_Si(+1) + Se_Si(+1) → Sb_Si–Se_Si(+2)", "binding_eV": {"HSE06": -0.25, "r2SCAN": -0.27, "r2SCAN_in_the_large_cell": -0.25}}, {"reaction": "Sb_Si(+1) + Se_Si(0) → Sb_Si–Se_Si(+1)", "binding_eV": {"HSE06": 0.63, "r2SCAN": 0.45, "r2SCAN_in_the_large_cell": 0.46}}, {"reaction": "Sb_Si(+1) + Se_Si(0) + e⁻ → Sb_Si–Se_Si(0)", "binding_eV": {"HSE06": 0.75}}], "by_fermi_level_in_HSE06": [{"fermi_level": "the valence band's top", "reaction": "Sb_Si(+1) + Se_Si(+2) + e⁻ → Sb_Si–Se_Si(+2)", "binding_eV": {"HSE06": -0.79}}, {"fermi_level": "mid-gap", "reaction": "Sb_Si(+1) + Se_Si(+1) + e⁻ → Sb_Si–Se_Si(+1)", "binding_eV": {"HSE06": 0.3}}, {"fermi_level": "the conduction band's bottom", "reaction": "Sb_Si(+1) + Se_Si(0) + e⁻ → Sb_Si–Se_Si(0)", "binding_eV": {"HSE06": 0.75}}], "between_neutral_defects_in_HSE06": {"binding_eV": {"HSE06": 0.75}, "with_their_carriers_in_the_crystal": ["Sb_Si(+1)"]}}, "stable_charges_in_HSE06": [2, 1, 0], "charge_transition_levels": [{"transition": "(+2/+1)", "above_valence_band_eV": {"HSE06": 0.02, "r2SCAN": -0.14, "r2SCAN_in_the_large_cell": -0.14}, "below_conduction_band_in_HSE06_eV": 1.12}, {"transition": "(+1/0)", "above_valence_band_eV": {"HSE06": 1.02, "r2SCAN": 0.68, "r2SCAN_in_the_large_cell": 0.66}, "below_conduction_band_in_HSE06_eV": 0.12}], "parts_alone": {"Sb_Si": {"stable_charges_in_HSE06": [1], "charge_transition_levels": []}, "Se_Si": {"stable_charges_in_HSE06": [2, 1, 0], "charge_transition_levels": [{"transition": "(+2/+1)", "above_valence_band_eV": {"HSE06": 0.54, "r2SCAN": 0.22, "r2SCAN_in_the_large_cell": 0.22}, "below_conduction_band_in_HSE06_eV": 0.61}, {"transition": "(+1/0)", "above_valence_band_eV": {"HSE06": 0.9, "r2SCAN": 0.58, "r2SCAN_in_the_large_cell": 0.57}, "below_conduction_band_in_HSE06_eV": 0.24}]}}, "states": [{"method": "HSE06, with r²SCAN's change to the finer mesh in its energy", "charge": 3, "stable_for_fermi_levels_eV": null, "net_spin_μB": 0, "structure": "One Sb lies on a 4-fold site of Si, with 3 Si at 2.56 Å and 1 Se at 2.70 Å. One Se lies on a 4-fold site of Si, with 3 Si at 2.50 Å and 1 Sb at 2.70 Å. Those two atoms are 2.70 Å apart.", "energy_eV": {"HSE06": -10685.362}, "of_which_Kumagai_Oba_correction_eV": 1.144}, {"method": "HSE06, with r²SCAN's change to the finer mesh in its energy", "charge": 2, "stable_for_fermi_levels_eV": [0.0, 0.02], "net_spin_μB": 1, "structure": "One Sb lies 0.31 Å from a 4-fold site of Si, with 3 Si at 2.52 to 2.53 Å and 1 Se at 2.96 Å. One Se lies 0.30 Å from a 4-fold site of Si, with 3 Si at 2.43 to 2.44 Å and 1 Sb at 2.96 Å. Those two atoms are 2.96 Å apart. Its largest moments, in μB, are 0.44 on Sb and 0.14 on Se.", "energy_eV": {"HSE06": -10685.566}, "of_which_Kumagai_Oba_correction_eV": 0.559, "nearest_atoms": ["Sb -0.85 0.86 0.85", "Se 0.85 -0.86 -0.85", "Si 2.17 -2.17 0.72", "Si -0.72 -2.17 -2.17", "Si 2.17 0.72 -2.17", "Si 0.80 2.20 2.20", "Si -2.20 2.20 -0.80", "Si -2.20 -0.81 2.20"]}, {"method": "HSE06, with r²SCAN's change to the finer mesh in its energy", "charge": 1, "stable_for_fermi_levels_eV": [0.02, 1.02], "net_spin_μB": 0, "structure": "One Sb lies on a 4-fold site of Si, with 3 Si at 2.54 to 2.55 Å. One Se lies between the sites, with 3 Si at 2.40 Å. A 4-fold site of Si is empty, 2.20 Å from the Sb and 1.10 Å from the Se. Those two atoms are 3.30 Å apart.", "energy_eV": {"HSE06": -10685.544}, "of_which_Kumagai_Oba_correction_eV": 0.175, "nearest_atoms": ["Sb -1.05 1.06 1.05", "Se 0.84 -0.85 -0.84", "Si 1.71 -1.71 1.22", "Si -1.22 -1.71 -1.71", "Si 1.71 1.22 -1.71", "Si 0.23 2.61 2.61", "Si -2.61 2.61 -0.23", "Si -2.61 -0.23 2.61", "Si 0.22 -3.02 -3.02", "Si 3.02 -3.02 -0.22", "Si 3.02 -0.22 -3.02"], "next_state_found": {"method": "HSE06", "higher_by_eV": {"HSE06": 0.39}, "net_spin_μB": 0, "structure": "One Se lies on a 4-fold site of Si, with 3 Si at 2.43 Å. One Sb lies 0.97 Å from a 4-fold site of Si, with 6 Si at 2.50 to 3.20 Å. Those two atoms are 3.38 Å apart."}}, {"method": "HSE06, with r²SCAN's change to the finer mesh in its energy", "charge": 0, "stable_for_fermi_levels_eV": [1.02, 1.14], "net_spin_μB": 1, "structure": "One Sb lies on a 4-fold site of Si, with 3 Si at 2.54 Å and 1 Se at 3.24 Å. One Se lies between the sites, with 3 Si at 2.42 Å. A 4-fold site of Si is empty, 2.20 Å from the Sb and 1.04 Å from the Se. Those two atoms are 3.24 Å apart. Its largest moments, in μB, are 0.11 on Si, 0.11 on Si and 0.11 on Si.", "energy_eV": {"HSE06": -10684.522}, "of_which_Kumagai_Oba_correction_eV": 0, "nearest_atoms": ["Sb -1.05 -1.05 1.05", "Se 0.82 0.82 -0.82", "Si 1.73 -1.23 -1.74", "Si -1.23 1.73 -1.74", "Si 1.74 1.74 1.23", "Si -2.60 0.25 2.60", "Si 0.25 -2.60 2.60", "Si -2.60 -2.60 -0.25", "Si 0.23 3.02 -3.02", "Si 3.02 3.02 -0.23", "Si 3.02 0.23 -3.02"]}, {"method": "HSE06, with r²SCAN's change to the finer mesh in its energy", "charge": -1, "stable_for_fermi_levels_eV": null, "net_spin_μB": 0, "structure": "One Sb lies on a 4-fold site of Si, with 3 Si at 2.54 Å and 1 Se at 3.20 Å. One Se lies 0.98 Å from a 4-fold site of Si, with 3 Si at 2.44 Å. Those two atoms are 3.20 Å apart.", "energy_eV": {"HSE06": -10683.248}, "of_which_Kumagai_Oba_correction_eV": 0.003}], "search": {"charges_tried": [-3, -2, -1, 0, 1, 2, 3, 4, 5], "r2SCAN_relaxations_in_the_small_cell": 350, "r2SCAN_relaxations_in_the_main_cell": 29, "HSE06_relaxations": 10}, "host_crystal": {"lattice": "relaxed in r²SCAN", "primitive_cell_Å": ["0.0000 2.7221 -2.7221", "-2.7221 -2.7221 0.0000", "0.0000 2.7221 2.7221"], "atoms_Å": ["Si -2.0415 0.6805 -2.0416", "Si -0.6805 2.0416 2.0416"], "static_permittivity_in_r2SCAN_xx_yy_zz": [11.7, 11.7, 11.7], "supercells": {"small": {"atoms": 64, "nearest_image_Å": 10.9}, "main": {"atoms": 216, "nearest_image_Å": 16.3, "matrix": [[-3, -6, -3], [-3, 0, 3], [-3, 0, -3]], "k_point": [0.23, -0.23, -0.25]}, "large": {"atoms": 512, "nearest_image_Å": 21.8}}}, "run_times": ["search of many r²SCAN relaxations, four at a time, in the small cell, 13 runs (64 atoms): 256 to 900 s each on 16 vCPUs (AMD EPYC, Intel Xeon).", "r²SCAN relaxation, in the main cell, 33 runs: 70 to 574 s each on 8 vCPUs (AMD EPYC, Intel Xeon).", "HSE06 band edges, in the primitive cell (2 atoms): 7 s on 32 vCPUs (AMD EPYC).", "r²SCAN band edges, in the primitive cell, 2 runs (2 atoms): 6 to 14 s each on 32 vCPUs (AMD EPYC).", "HSE06 relaxation, in the main cell, 11 runs: 7 to 18 s each on one H100.", "r²SCAN single point, in the main cell on 2×2×2 k-points, 15 runs: 87 to 585 s each on 16 vCPUs (AMD EPYC, Intel Xeon).", "r²SCAN single point, in the main cell, 5 runs: 65 to 178 s each on 8 vCPUs (AMD EPYC).", "r²SCAN relaxation, in the large cell: 113 s on 32 vCPUs (AMD EPYC).", "r²SCAN relaxation, in the large cell, 5 runs: 8 to 17 s each on one H100."]}